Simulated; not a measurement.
{"formula": "Rb2SiCl6", "space_group": "Fm-3m", "property": "band gap", "method": {"name": "HSE06, without phonons or spin–orbit coupling, but for the values that name the coupling", "program": "dft"}, "values": {"band_gap_eV": 4.43, "gap_type": "direct", "valence_top_at": "Γ", "conduction_bottom_at": "Γ", "least_direct_gap_eV": 4.43, "band_gap_with_spin_orbit_eV": 4.41}, "structure": {"cell": {"a": 9.732}, "sites": [["Rb", "8c", 0.25, 0.25, 0.25], ["Si", "4a", 0, 0, 0], ["Cl", "24e", 0.2287, 0, 0]], "relaxed_in": "r²SCAN+rVV10", "starting_structure": "a calculated one, made by putting other elements into a structure from the Materials Project or the Crystallography Open Database and relaxing it with the learned potential PET-OMat"}, "ground_state": {"method": "r²SCAN+rVV10", "program": "dft", "energy_above_hull_meV_per_atom": 0, "band_gap_eV": 3.53, "magnetic_order": "none"}, "notes_on_the_results": {"notes": ["The gap with spin–orbit coupling is HSE06's, less the 0.02 eV that the coupling takes from the gap in r²SCAN on this structure."], "on_the_method": {"known_error": "In our tests on ten ionic halides to which it gave 4 to 6 eV, HSE06 was 1.1 to 2.6 eV narrower than the measured band gap."}}, "run_times": {"this_property": ["HSE06 single point with band energies (9 atoms, 3×3×3 k-mesh, bands at 3 k-points): 5 s on 16 vCPUs (AMD EPYC 9R45).", "r²SCAN single point, 2 runs (9 atoms): 5 s (4×4×4 k-mesh) and 5 s (6×6×6 k-mesh) on 4 vCPUs (AMD EPYC).", "r²SCAN single point with band energies, 2 runs (9 atoms, 4×4×4 k-mesh): 5 s (bands at 2 k-points) and 6 s (bands at 20 k-points) on 4 vCPUs (AMD EPYC).", "r²SCAN+SOC single point with band energies (9 atoms, 4×4×4 k-mesh, with a search for the band edges over many further k-points): 5 s on 16 vCPUs (AMD EPYC).", "Together these used 4.1 vCPU-minutes.", "Of these, the runs added for a study of the band edges with spin–orbit coupling (methods run: r²SCAN, r²SCAN+SOC) used 2.7 vCPU-minutes.", "A calculation may also rest on runs that weren't added for it."]}}